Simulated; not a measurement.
{"formula": "Ca2SiO4", "space_group": "I4/mmm", "property": "point defect", "of": {"defect": "Cl on O's site", "site": ["O", "4e", 0, 0, 0.1553]}, "method": {"name": "HSE06 supercell at one k-point, with the atoms held where r²SCAN left them after a search in PBEsol, and corrected for its size", "program": "VASP 6.6.1, with our DFT code for the band gap and the permittivities, and pydefect 0.10.1 for the correction"}, "notes": ["Only the nearest neighbours are listed, so longer bonds may be left out.", "The remaining notes are on the crystal's structure and ground state.", "The gap in r²SCAN is typically 20 to 30% too narrow, by our tests."], "caution": "Some of these results are doubtful; see the notes after them.", "structure": {"cell": {"a": 3.567, "c": 11.637}, "sites": [["Ca", "4e", 0, 0, 0.3538], ["Si", "2a", 0, 0, 0], ["O", "4c", 0, 0.5, 0], ["O", "4e", 0, 0, 0.1553]], "relaxed_in": "r²SCAN", "starting_structure": "a calculated one from the Materials Project"}, "values": {"host_band_gap_eV": 6.13, "stable_charges": [1, 0], "transition_levels": [{"charges": "+1/0", "above_valence_band_eV": 6.09, "below_conduction_band_eV": 0.04, "kind": "shallow donor"}]}, "ground_state": {"method": "r²SCAN", "program": "our DFT code", "energy_above_hull_meV_per_atom": 153, "magnetic_order": "none"}, "notes_on_the_results": {"notes": ["Charges from +1 to −1 were calculated, in a supercell of 63 atoms whose images lie 9.5 Å apart. There, at one mean-value k-point, away from Γ, VASP relaxed ten defect structures with PBEsol, and then, with r²SCAN, the best at each charge that the defect held. A relaxation stops, often at its first step in the second functional, once it is predicted to gain under 4 meV more in the first or 8 meV in the second, and that gain is counted. One that runs out of steps may have up to 50 meV left. The size correction (after Kumagai and Oba) uses a static permittivity of 11.7 to 16.3 by axis. Of two sites it is on the one that is lowest at a charge of +1, by 3.14 eV in PBEsol. Its other charges were started only there, and on another site its levels may differ.", "VASP then ran HSE06 on two of the defect's structures and on the perfect cell, with the atoms held. Those are the states that were stable in r²SCAN or might become so, and the hybrid hasn't tested any other charge. The valence-band top is the perfect cell's highest level, moved by r²SCAN's step from its k-point to the true top, and the gap of 6.1 eV is HSE06's by our DFT code.", "As the Fermi level rises through the gap, the defect's charge goes from +1 to 0. (+1/0) is shallow: no deeper state of its electron was found, and a hydrogen-like model with a calculated band mass of 0.62 free-electron masses binds it by roughly 0.04 eV. No negative state was found to be stable in the gap.", "Counting from the valence-band top, the study from r²SCAN's energies, in the same gap, has (+1/0) shallow, about 0.04 eV from the conduction-band bottom by a hydrogen-like model.", "At a charge of +1, it has 5 Ca at 2.35 to 2.66 Å, 1 Si at 2.37 Å and 4 O at 2.75 Å, where O had 1 Si at 1.81 Å, 5 Ca at 2.31 to 2.52 Å and 4 O at 2.54 Å, and lies 0.3 Å off the site.", "In HSE06 some of the charge is in a band at a charge of 0, so that state is left out.", "At a charge of −1 the extra electrons spread widely from each of the search's usual starting structures that settled in PBEsol, whose conduction band lies too low. So three distorted starting structures were relaxed again at a k-point where that band lies 0.32 eV higher. None gave a settled structure with those electrons localised in the gap. A DX centre isn't ruled out.", "These further numbers aren't settled. A state at a charge of 0 isn't counted, since some of the charge is in a band. If it is counted, then by HSE06's own states, at +1 and 0, (+1/0) lies 0.13 eV inside the conduction band. The energy of so spread an electron depends on the cell. At its one k-point, the perfect crystal's lowest empty level lies 0.64 eV above the conduction-band bottom, and the electron gains up to 0.20 eV by exchange with itself.", "A shallow level's depth isn't the hybrid's own, since the model takes its mass and permittivity from the study in r²SCAN. HSE06 often makes so wide a gap too narrow, by a few tenths of an eV or, in the widest, by over 2 eV, so levels may lie further from one edge or both than is given, and one just inside the true gap may be missed.", "The remaining notes are on the crystal's structure and ground state.", "The crystal lies 153 meV per atom above another structure of this formula, a measured one (COD 9014595) in space group Pnma."], "on_the_method": {"known_error": "Twenty donors' levels were 0.13 eV from measured ones on average, but the eight deeper than 0.1 eV were 0.3 off and the worst 1.2."}}, "run_times": {"this_property": ["Our DFT code, r²SCAN single point (7 atoms, 147 k-points): 5 s on 4 vCPUs (AMD EPYC).", "Our DFT code, HSE06 single point with band energies (7 atoms, 64 k-points, bands at 2 k-points): 86 s on 16 vCPUs (AMD EPYC).", "Our DFT code, r²SCAN single point with band energies (7 atoms, 243 k-points, bands at 4 k-points): 5 s on 4 vCPUs (AMD EPYC).", "Our DFT code, r²SCAN DFPT Γ-point phonons, permittivity and Born charges with their ground state (7 atoms, 147 k-points, further k-points of its own for the field's response): 17 s on 4 vCPUs (AMD EPYC).", "pydefect, finite-size charge corrections, 10 runs: 2 to 3 s each on 4 vCPUs, summing to 21 s.", "Its runs, timed or not, include those on the perfect crystal, and the semilocal search for the defect's structures."]}}